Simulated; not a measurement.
{"formula": "Ca2PtZn3", "space_group": "P6_3/mmc", "property": "orbital make-up of the electronic states", "method": {"name": "r²SCAN, with Löwdin's projections of the states", "program": "our DFT code", "known_error": "In our tests on 61 crystals, our DFT code and VASP agreed within 0.05 eV on a centre and 1 point on a share nine times in ten, but another choice of orbitals often changes a share by 10 to 60% of itself, and typically moves a centre by 0.1 eV, or by 0.3 for an early metal's d and 0.7 for a metal's p."}, "notes": ["Our DFT code projects the states on free atoms' orbitals, made orthogonal by Löwdin's method, and our own script averages over energy, so counts and shares are approximate.", "A shell's centre is the mean energy of the middle 80% of its filled states, over all its element's atoms, and its marks are the means around their 10% and 90% points. Its count includes its share of the bonds, so a formally empty shell has one too.", "In our tests against measurement (in arXiv:1505.05245 and arXiv:2007.11150), r²SCAN put the d states of Zn and Cd 1.6 to 3.2 eV too high.", "Energies are from the Fermi level, and states are counted down to −12 eV, or −17 for Zn 3d. A shell may have gaps between its marks, so its centre is a mean and needn't be a level. Weight in a distant band can pull a mark far out, and the centre too.", "Densities of states are of both spins, and are converged to about 5%, except beside narrow peaks and in dips. Those at the Fermi level are averaged over about 0.1 eV, so beside a steep edge they take in its tail.", "The empty d shell of Ca is projected on for the shares, and not for the counts.", "The d shell of Ca is wide enough to take in part of the neighbours' states, so its weight at the Fermi level can be too high.", "These states are calculated without spin–orbit coupling, which would split Pt 5d."], "caution": "Some of these results are doubtful; see the notes after them.", "structure": {"cell": {"a": 5.401, "c": 8.95}, "sites": [["Ca", "4f", "1/3", "2/3", 0.0544], ["Pt", "2a", 0, 0, 0], ["Zn", "6h", 0.8364, 0.6728, 0.25]], "relaxed_in": "r²SCAN", "starting_structure": "a guess, made by putting other elements into another crystal's structure, and relaxing or resizing it with learned potentials"}, "values": {"filled_shells": {"Pt 5d": {"electrons_per_atom": 9.4, "centre_eV": -3.28, "lower_mark_eV": -4.5, "upper_mark_eV": -2.3}, "Zn 3d": {"electrons_per_atom": 10.0, "centre_eV": -7.34, "lower_mark_eV": -7.8, "upper_mark_eV": -7.0}}, "states_at_the_fermi_level_per_eV_per_atom": 0.48, "mean_states_per_eV_per_atom_in_ranges_from_the_fermi_level": {"−1.5 to 0 eV": 0.38, "−0.3 to 0 eV": 0.42, "0 to 0.3 eV": 0.51, "0 to 1.5 eV": 0.41}, "shares_at_the_fermi_level_percent": {"Ca 3d": 40, "Pt 5d": 5, "Zn 3d": 1, "the rest": 54}, "states_at_the_fermi_level_per_eV_per_atom_of_its_element": {"Ca 3d": 0.57, "Pt 5d": 0.15, "Zn 3d": 0.008}}, "ground_state": {"method": "r²SCAN", "program": "our DFT code", "energy_above_hull_meV_per_atom": 0, "magnetic_order": "none"}, "notes_on_the_results": {"notes": ["Within 1.5 eV of the Fermi level the density of states, per eV and atom and averaged over about 0.1 eV, is highest (0.52) at +0.10 eV. Within 1.5 eV of the Fermi level it is lowest (0.24) at −0.90 eV.", "The rest of the states lies in shells that aren't named, such as most elements' outer s, or in no orbital, as between the atoms. At the Fermi level it is so large that the named shells are a poor description. Most metals' empty p shells aren't projected on, so their neighbours' counts and shares take in part of that weight."]}, "run_times": {"this_property": ["Our DFT code, r²SCAN single point with density of states, 2 runs (12 atoms, 256 k-points, 1,568-point k-mesh for the density of states): 15 to 19 s each on 16 vCPUs (AMD EPYC).", "Of these, the runs added for the analysis of the shells (methods run: r²SCAN) used 4.0 vCPU-minutes.", "Of these, the runs added for the analysis of the Fermi level (methods run: r²SCAN) used 5.1 vCPU-minutes.", "A calculation may also rest on runs that weren't added for it."]}}